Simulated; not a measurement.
{"material": "PdSn₃ on AlGaSb₂(001)", "family": "metallic compounds on III–V and II–VI semiconductors", "design": {"semiconductor": "AlGaSb2", "face": "(001)", "contact": "PdSn3"}, "name": "PdSn₃ on AlGaSb₂(001)", "semiconductor": "AlGaSb2", "semiconductor_face": "(001)", "contact": "PdSn3", "contact_structure": "relaxed from COD 1536193", "contact_space_group": "Cmce", "spin": "none, so any magnetic order is left out", "terminating_element": null, "segregated_element": null, "method": "Periodic cells of alternating semiconductor and contact, each with two interfaces and its own orientation of the contact, which takes the strain. The learned potential PET-MAD chose each cell's endings and arrangement. Our DFT code then relaxed all but the semiconductor's middle in r²SCAN (PAW, 480 eV). A barrier joins r²SCAN's Fermi level to the bulk's HSE06 band edges through the electrostatic potential in that middle, with spin–orbit coupling in the valence edge. It and the interface energy are means of the cell's two interfaces. The interface energy is against the bulk semiconductor and the strained contact, whose strain energy is the learned potential's, at the chemical potentials given, which are in the middle of any range that is left free, and against the pure element for any added atoms. That with no reservoir has each cell at the potentials that favour it least, of those that the two crystals allow with the difference between the two mixed elements held as given. A relaxation has settled once its forces are under 0.12 eV/Å and the next step promises under 0.03 eV, or once they are under 0.35 eV/Å and two steps have gained under 0.03 eV.", "check_against_measurements": {"summary": "This method failed its comparison with measurements on such contacts. Against 47 published barriers of cleanly laid contacts on III–V crystals, nearly all pure metals and two on an antimony-covered face, it was 0.30 eV off (root mean square), and 0.19 eV too low on average. The difference between two contacts on one crystal was 0.22 eV off, which is worse than the 0.17 eV of predicting none, though the difference between two semiconductors under one metal did beat that. These compounds, the ordered alloys and interface energies are unchecked. So these values are this method's, and aren't known to be a real contact's.", "properties": {}}, "notes": ["every interface is clean and at 0 K; the search lets the outer 3 to 4 Å of each crystal mix, which for a reactive metal can take up most or all of the contact, as that may be only 11 Å thick", "the search is short and can miss the lowest arrangement, and the barriers have no image lowering or band bending", "the k-mesh is shifted to leave out the zone's centre, so states at a band's very edge aren't sampled; a negative barrier means that the Fermi level lies in the band, and its size is rough", "VASP supplied the band edges' small steps from the k-mesh to the true extrema, and the spin–orbit shift", "the two mixed elements' chemical potentials differ as the energies of formation of AlSb and GaSb do, or as nearly as the contact allows", "AlGaSb₂ is an ordered crystal, which stands for the alloy with equal parts", "a parent compound's calculated gap is 0.2 to 0.4 eV too narrow, so this crystal's is probably narrower than the real alloy's"], "caution": "Some of these results are doubtful; see the notes after them.", "electron_barrier_eV": 0.47, "hole_barrier_eV": 0.38, "hse06_band_gap_eV": 0.85, "interface_energy_J_per_m2": 0.34, "interface_energy_with_no_reservoir_J_per_m2": 0.6, "values_are": "means over the cells", "cells_without_a_result": 0, "barrier_standard_error_eV": 0.1, "barrier_standard_error_is": "from the 0.14 eV by which such a contact's cells usually scatter", "chemical_potentials_against_the_elements_eV": {"Al": -0.3, "Ga": -0.23, "Sb": -0.23, "Pd": -0.6, "Sn": -0.2}, "cells": [{"contact_face": "(001)", "contact_strains_percent": [6.6, -4.9], "area_angstrom2": 57.0, "formula": "Al12Ga12Pd10Sb27Sn30", "electron_barrier_eV": 0.41, "hole_barrier_eV": 0.43, "interface_energy_J_per_m2": 0.45, "k_mesh": [4, 4, 1], "largest_force_eV_per_angstrom": 0.076, "relaxation_settled": true, "thickest_mixed_layer_angstrom": 0.0, "contact_atoms": 40, "contact_atoms_over_3.6_angstrom_from_the_semiconductors": 32, "structure_from_the_learned_potential": {"lattice_angstrom": [[4.358, 4.358, 0.0], [-8.716, 4.358, 0.0], [0.587, 0.569, 43.749]], "species": ["Sn", "Sn", "Sn", "Sn", "Sn", "Pd", "Pd", "Sn", "Sn", "Sn", "Sb", "Sb", "Sb", "Al", "Al", "Al", "Sb", "Sb", "Sb", "Ga", "Ga", "Ga", "Sb", "Sb", "Sb", "Al", "Al", "Al", "Sb", "Sb", "Sb", "Ga", "Ga", "Ga", "Sb", "Sb", "Sb", "Al", "Al", "Al", "Sb", "Sb", "Sb", "Ga", "Ga", "Ga", "Sb", "Sb", "Sb", "Al", "Al", "Al", "Sb", "Sb", "Sb", "Ga", "Ga", "Ga", "Sb", "Sb", "Sb", "Sn", "Sn", "Sn", "Pd", "Pd", "Sn", "Sn", "Sn", "Sn", "Sn", "Sn", "Pd", "Pd", "Sn", "Sn", "Sn", "Sn", "Sn", "Sn", "Pd", "Pd", "Sn", "Sn", "Sn", "Sn", "Sn", "Sn", "Pd", "Pd", "Sn"], "cartesian_positions_angstrom": [[0.017, 4.154, -17.444], [-0.024, -0.07, -17.357], [-2.172, 2.02, -16.623], [-6.51, 6.53, -16.563], [-2.986, 5.799, -16.142], [-0.33, 6.171, -15.668], [-6.806, 4.044, -15.417], [-0.131, 1.029, -14.2], [-4.214, 3.95, -14.167], [-0.029, 4.088, -14.007], [-6.558, 4.407, -12.465], [2.244, 4.4, -12.292], [-2.191, 4.312, -12.156], [-2.223, 6.622, -10.822], [-6.462, 6.531, -10.827], [-2.208, 2.136, -10.659], [0.054, 2.174, -9.255], [-4.348, 6.544, -9.223], [-0.064, 6.54, -9.22], [-4.358, 4.36, -7.683], [0.005, 0.012, -7.687], [-0.007, 4.347, -7.692], [-6.537, 4.358, -6.152], [2.179, 4.358, -6.152], [-2.179, 4.358, -6.152], [-2.179, 6.537, -4.608], [-6.537, 6.537, -4.608], [-2.179, 2.179, -4.608], [-4.358, 2.179, -3.064], [-4.358, 6.537, -3.064], [0.0, 2.179, -3.064], [-4.358, 4.358, -1.532], [0.0, 0.0, -1.532], [0.0, 4.358, -1.532], [-6.537, 4.358, 0.0], [2.179, 4.358, 0.0], [-2.179, 4.358, 0.0], [-2.179, 6.537, 1.544], [-6.537, 6.537, 1.544], [-2.179, 2.179, 1.544], [-4.358, 2.179, 3.088], [-4.358, 6.537, 3.088], [0.0, 2.179, 3.088], [-4.358, 4.358, 4.62], [0.0, 0.0, 4.62], [0.0, 4.358, 4.62], [-6.537, 4.358, 6.152], [2.179, 4.358, 6.152], [-2.179, 4.358, 6.152], [-2.181, 6.536, 7.684], [-6.553, 6.534, 7.685], [-2.169, 2.183, 7.692], [-4.368, 6.515, 9.224], [-4.358, 2.236, 9.225], [0.003, 2.128, 9.258], [0.044, 4.386, 10.668], [-4.351, 8.632, 10.813], [-4.432, 4.396, 10.831], [-2.121, 4.378, 12.18], [2.144, 4.295, 12.291], [-6.591, 4.386, 12.457], [-1.887, 2.206, 14.006], [-1.771, 6.42, 14.169], [1.17, 2.305, 14.2], [-6.21, 4.636, 15.454], [-3.976, 2.516, 15.659], [-3.609, 5.174, 16.148], [-4.344, 8.695, 16.563], [0.169, 4.361, 16.619], [-1.457, 7.258, 17.59], [2.257, 2.221, 17.37], [-1.957, 2.169, 17.442], [-3.96, 6.769, 18.579], [-1.866, 4.688, 18.579], [-4.399, 4.263, 19.709], [-8.112, 4.955, 19.758], [0.692, 4.849, 19.802], [-5.889, 7.123, 20.671], [-1.525, 2.703, 20.613], [-2.208, 6.414, 20.809], [-6.214, 4.624, 21.877], [-4.009, 2.417, 21.875], [-3.646, 4.969, 22.948], [-4.357, 8.65, 23.075], [0.063, 4.293, 23.135], [-6.548, 6.519, 23.995], [-2.076, 2.068, 23.948], [-1.488, 7.166, 24.049], [-3.996, 6.729, 25.166], [-1.918, 4.627, 25.169], [-4.492, 4.235, 26.172]]}, "structure_relaxed_in_r2scan": {"lattice_angstrom": [[4.358, 4.358, 0.0], [-8.716, 4.358, 0.0], [0.597, 0.527, 43.71]], "species": ["Sn", "Sn", "Sn", "Sn", "Sn", "Pd", "Pd", "Sn", "Sn", "Sn", "Sb", "Sb", "Sb", "Al", "Al", "Al", "Sb", "Sb", "Sb", "Ga", "Ga", "Ga", "Sb", "Sb", "Sb", "Al", "Al", "Al", "Sb", "Sb", "Sb", "Ga", "Ga", "Ga", "Sb", "Sb", "Sb", "Al", "Al", "Al", "Sb", "Sb", "Sb", "Ga", "Ga", "Ga", "Sb", "Sb", "Sb", "Al", "Al", "Al", "Sb", "Sb", "Sb", "Ga", "Ga", "Ga", "Sb", "Sb", "Sb", "Sn", "Sn", "Sn", "Pd", "Pd", "Sn", "Sn", "Sn", "Sn", "Sn", "Sn", "Pd", "Pd", "Sn", "Sn", "Sn", "Sn", "Sn", "Sn", "Pd", "Pd", "Sn", "Sn", "Sn", "Sn", "Sn", "Sn", "Pd", "Pd", "Sn"], "cartesian_positions_angstrom": [[0.047, 4.15, -17.486], [-0.024, 0.013, -17.34], [-2.154, 2.039, -16.654], [-6.49, 6.644, -16.439], [-2.985, 5.814, -16.131], [-0.298, 6.134, -15.671], [-6.814, 4.086, -15.452], [-0.149, 0.968, -14.173], [-4.216, 3.947, -14.174], [-0.04, 4.049, -14.005], [-6.567, 4.398, -12.46], [2.216, 4.367, -12.278], [-2.195, 4.285, -12.156], [-2.216, 6.598, -10.828], [-6.468, 6.509, -10.808], [-2.214, 2.115, -10.657], [0.045, 2.163, -9.236], [-4.343, 6.539, -9.212], [-0.063, 6.537, -9.205], [-4.356, 4.357, -7.68], [0.005, 0.006, -7.68], [-0.007, 4.342, -7.69], [-6.537, 4.358, -6.152], [2.179, 4.358, -6.152], [-2.179, 4.358, -6.152], [-2.179, 6.537, -4.608], [-6.537, 6.537, -4.608], [-2.179, 2.179, -4.608], [-4.358, 2.179, -3.064], [-4.358, 6.537, -3.064], [0.0, 2.179, -3.064], [-4.358, 4.358, -1.532], [0.0, 0.0, -1.532], [0.0, 4.358, -1.532], [-6.537, 4.358, 0.0], [2.179, 4.358, 0.0], [-2.179, 4.358, 0.0], [-2.179, 6.537, 1.544], [-6.537, 6.537, 1.544], [-2.179, 2.179, 1.544], [-4.358, 2.179, 3.088], [-4.358, 6.537, 3.088], [0.0, 2.179, 3.088], [-4.358, 4.358, 4.62], [0.0, 0.0, 4.62], [0.0, 4.358, 4.62], [-6.537, 4.358, 6.152], [2.179, 4.358, 6.152], [-2.179, 4.358, 6.152], [-2.183, 6.536, 7.695], [-6.552, 6.533, 7.698], [-2.164, 2.185, 7.704], [-4.368, 6.519, 9.236], [-4.361, 2.25, 9.226], [0.007, 2.129, 9.272], [0.046, 4.4, 10.663], [-4.342, 8.633, 10.839], [-4.43, 4.4, 10.85], [-2.118, 4.389, 12.168], [2.139, 4.305, 12.286], [-6.58, 4.389, 12.482], [-1.891, 2.214, 13.982], [-1.754, 6.408, 14.186], [1.174, 2.332, 14.208], [-6.241, 4.658, 15.453], [-3.937, 2.48, 15.686], [-3.586, 5.17, 16.178], [-4.435, 8.62, 16.443], [0.205, 4.306, 16.627], [-1.494, 7.282, 17.551], [2.206, 2.163, 17.428], [-1.895, 2.113, 17.449], [-4.018, 6.82, 18.598], [-1.816, 4.67, 18.54], [-4.382, 4.249, 19.676], [-8.131, 4.984, 19.767], [0.735, 4.856, 19.786], [-5.901, 7.134, 20.708], [-1.537, 2.715, 20.59], [-2.212, 6.414, 20.778], [-6.224, 4.644, 21.881], [-3.996, 2.42, 21.869], [-3.665, 5.015, 22.948], [-4.38, 8.603, 22.991], [0.112, 4.307, 23.124], [-6.582, 6.519, 24.048], [-2.029, 2.056, 23.897], [-1.489, 7.195, 24.048], [-4.04, 6.799, 25.178], [-1.897, 4.599, 25.121], [-4.462, 4.257, 26.173]]}}, {"contact_face": "(100)", "contact_strains_percent": [-4.9, -5.7], "area_angstrom2": 38.0, "formula": "Al8Ga8Pd8Sb18Sn16", "electron_barrier_eV": 0.52, "hole_barrier_eV": 0.33, "interface_energy_J_per_m2": 0.22, "k_mesh": [4, 4, 1], "largest_force_eV_per_angstrom": 0.114, "relaxation_settled": true, "thickest_mixed_layer_angstrom": 0.0, "contact_atoms": 24, "contact_atoms_over_3.6_angstrom_from_the_semiconductors": 16, "structure_from_the_learned_potential": {"lattice_angstrom": [[4.358, 4.358, 0.0], [-4.358, 4.358, 0.0], [-0.011, -0.018, 39.946]], "species": ["Pd", "Pd", "Sn", "Sn", "Sn", "Sn", "Pd", "Pd", "Sb", "Sb", "Al", "Al", "Sb", "Sb", "Ga", "Ga", "Sb", "Sb", "Al", "Al", "Sb", "Sb", "Ga", "Ga", "Sb", "Sb", "Al", "Al", "Sb", "Sb", "Ga", "Ga", "Sb", "Sb", "Al", "Al", "Sb", "Sb", "Ga", "Ga", "Sb", "Sb", "Pd", "Pd", "Sn", "Sn", "Sn", "Sn", "Pd", "Pd", "Sn", "Sn", "Sn", "Sn", "Sn", "Sn", "Sn", "Sn"], "cartesian_positions_angstrom": [[0.01, 4.365, -16.949], [0.005, 8.722, -16.946], [-2.173, 5.112, -15.38], [2.186, 3.609, -15.375], [-0.734, 2.184, -15.315], [0.748, 6.54, -15.306], [0.005, 4.359, -13.944], [0.006, 0.005, -13.944], [-2.171, 4.371, -12.304], [2.186, 4.354, -12.305], [2.181, 6.542, -10.776], [-2.178, 6.542, -10.764], [-0.001, 2.179, -9.23], [0.003, 6.538, -9.23], [-0.0, 0.0, -7.694], [-0.0, 4.358, -7.694], [2.179, 4.358, -6.152], [-2.179, 4.358, -6.152], [2.179, 2.179, -4.608], [2.179, 6.537, -4.608], [0.0, 6.537, -3.064], [0.0, 2.179, -3.064], [0.0, 0.0, -1.532], [0.0, 4.358, -1.532], [2.179, 4.358, 0.0], [-2.179, 4.358, 0.0], [2.179, 2.179, 1.544], [2.179, 6.537, 1.544], [0.0, 6.537, 3.088], [0.0, 2.179, 3.088], [0.0, 0.0, 4.62], [0.0, 4.358, 4.62], [2.179, 4.358, 6.152], [-2.179, 4.358, 6.152], [2.175, 2.179, 7.691], [2.175, 6.537, 7.692], [-0.004, 2.177, 9.232], [-0.004, 6.53, 9.232], [-0.002, 8.711, 10.77], [-0.003, 4.353, 10.778], [2.172, 4.352, 12.31], [-2.177, 4.352, 12.311], [2.165, 6.53, 13.924], [-2.195, 6.528, 13.925], [-0.013, 1.43, 15.286], [-0.014, 7.27, 15.288], [-1.441, 4.35, 15.372], [1.412, 4.351, 15.372], [-2.19, 6.526, 16.932], [2.167, 6.529, 16.934], [-2.826, 4.339, 18.519], [2.798, 4.358, 18.519], [-0.022, 5.905, 18.519], [-0.002, 2.793, 18.516], [2.184, 4.99, 21.416], [-2.192, 3.711, 21.417], [-0.635, 6.518, 21.424], [0.628, 2.177, 21.421]]}, "structure_relaxed_in_r2scan": {"lattice_angstrom": [[4.358, 4.358, 0.0], [-4.358, 4.358, 0.0], [-0.011, -0.013, 39.634]], "species": ["Pd", "Pd", "Sn", "Sn", "Sn", "Sn", "Pd", "Pd", "Sb", "Sb", "Al", "Al", "Sb", "Sb", "Ga", "Ga", "Sb", "Sb", "Al", "Al", "Sb", "Sb", "Ga", "Ga", "Sb", "Sb", "Al", "Al", "Sb", "Sb", "Ga", "Ga", "Sb", "Sb", "Al", "Al", "Sb", "Sb", "Ga", "Ga", "Sb", "Sb", "Pd", "Pd", "Sn", "Sn", "Sn", "Sn", "Pd", "Pd", "Sn", "Sn", "Sn", "Sn", "Sn", "Sn", "Sn", "Sn"], "cartesian_positions_angstrom": [[0.005, 4.362, -16.878], [0.005, 8.722, -16.876], [-2.173, 5.149, -15.359], [2.183, 3.574, -15.359], [-0.741, 2.185, -15.192], [0.754, 6.542, -15.196], [0.005, 4.366, -13.9], [0.004, 0.003, -13.899], [-2.173, 4.374, -12.323], [2.183, 4.347, -12.323], [2.181, 6.539, -10.8], [-2.178, 6.539, -10.781], [-0.003, 2.18, -9.233], [0.006, 6.539, -9.234], [0.0, 0.001, -7.692], [0.0, 4.36, -7.692], [2.179, 4.358, -6.152], [-2.179, 4.358, -6.152], [2.179, 2.179, -4.608], [2.179, 6.537, -4.608], [0.0, 6.537, -3.064], [0.0, 2.179, -3.064], [0.0, 0.0, -1.532], [0.0, 4.358, -1.532], [2.179, 4.358, 0.0], [-2.179, 4.358, 0.0], [2.179, 2.179, 1.544], [2.179, 6.537, 1.544], [0.0, 6.537, 3.088], [0.0, 2.179, 3.088], [0.0, 0.0, 4.62], [0.0, 4.358, 4.62], [2.179, 4.358, 6.152], [-2.179, 4.358, 6.152], [2.177, 2.179, 7.71], [2.176, 6.537, 7.71], [-0.003, 2.176, 9.269], [-0.003, 6.535, 9.27], [-0.005, 8.713, 10.824], [-0.005, 4.355, 10.823], [2.164, 4.351, 12.357], [-2.176, 4.354, 12.356], [2.172, 6.532, 13.919], [-2.186, 6.531, 13.922], [-0.007, 1.428, 15.226], [-0.009, 7.275, 15.228], [-1.403, 4.352, 15.407], [1.386, 4.351, 15.407], [-2.187, 6.528, 16.93], [2.171, 6.529, 16.927], [-2.846, 4.347, 18.461], [2.826, 4.352, 18.462], [-0.012, 5.898, 18.452], [-0.006, 2.802, 18.452], [2.174, 5.023, 21.255], [-2.186, 3.678, 21.254], [-0.656, 6.527, 21.26], [0.646, 2.174, 21.259]]}}], "notes_on_the_results": {"notes": ["in cells 1 and 2 the two interfaces together are rich in the semiconductor's anions, as the search could choose among a face's endings and add atoms; a real contact with fewer to draw on could have another barrier", "the search could add or remove atoms at the chemical potentials given, as if from a reservoir, and the interface energy includes what that gained; had the two crystals been their only source, with pure elements left over or the alloy's proportions shifted, the same cells would give 0.60 J/m², or less if those elements reacted in turn", "along (001) this ordered alloy is a stack of pure planes, and the search tried only three of each face's four endings, so which parent compound's layer meets the contact, and a surplus of up to a plane, may come from that limit or from only a slight preference"]}, "run_times": ["structure search with the learned potential PET-MAD, 2 runs (58 to 91 atoms): 313 to 508 s each on 16 vCPUs (AMD EPYC).", "r²SCAN relaxation in our DFT code, 2 runs (58 to 91 atoms): 40 to 85 s each on 16 vCPUs (AMD EPYC).", "r²SCAN single point in our DFT code (91 atoms): 412 s on 16 vCPUs (AMD EPYC).", "r²SCAN single point in our DFT code (58 atoms): 96 s on 16 vCPUs (Intel Xeon)."]}